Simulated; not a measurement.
{"material": "ScZn on 3C-SiC(110)", "family": "contacts to silicon carbide", "design": {"semiconductor": "3C-SiC", "face": "(110)", "contact": "ScZn"}, "name": "ScZn on 3C-SiC(110)", "semiconductor": "3C-SiC", "semiconductor_face": "(110)", "contact": "ScZn", "contact_structure": "relaxed from COD 1527719", "contact_space_group": "Pm-3m", "spin": "none, so any magnetic order is left out", "terminating_element": null, "segregated_element": null, "method": "Periodic cells of alternating semiconductor and contact, each with two interfaces and its own orientation of the contact, which takes the strain. The learned potential PET-MAD chose each cell's endings and arrangement. Our DFT code then relaxed all but the semiconductor's middle in r²SCAN (PAW, 480 eV). A barrier joins r²SCAN's Fermi level to the bulk's HSE06 band edges through the electrostatic potential in that middle, with spin–orbit coupling in the valence edge. It and the interface energy are means of the cell's two interfaces. The interface energy is against the bulk semiconductor and the strained contact, whose strain energy is the learned potential's, at the chemical potentials given, which are in the middle of any range that is left free, and against the pure element for any added atoms. That with no reservoir has each cell at the potentials that favour it least, of those that the two crystals allow. A relaxation has settled once its forces are under 0.12 eV/Å and the next step promises under 0.03 eV, or once they are under 0.35 eV/Å and two steps have gained under 0.03 eV.", "check_against_measurements": {"summary": "This method failed its comparison with measurements on such contacts. Against 8 published barriers of cleanly laid or reacted contacts on bare 6H-SiC, it was 0.39 eV off (root mean square), and 0.18 eV too high on average. Seven more, on oxygen-covered 3C-SiC, were 0.71 eV too low. Over all 15, the difference between two contacts was 0.51 eV off, which is worse than the 0.41 eV of predicting none, and had the right sign in only 12 of 23 pairs that differ by 0.2 eV or more. Most compounds, and interface energies, are unchecked. The calculated gaps are 0.11 to 0.14 eV under the measured ones in Hara's thesis (Kyoto University). So these values are this method's, and aren't known to be a real contact's.", "properties": {}}, "notes": ["with one cell, the barrier is that of the arrangement found, and another search could give a different one", "every interface is clean and at 0 K; the search lets the outer 3 to 4 Å of each crystal mix, which for a reactive metal can take up most or all of the contact, as that may be only 11 Å thick", "the search is short and can miss the lowest arrangement, and the barriers have no image lowering or band bending", "the k-mesh is shifted to leave out the zone's centre, so states at a band's very edge aren't sampled; a negative barrier means that the Fermi level lies in the band, and its size is rough", "VASP supplied the band edges' small steps from the k-mesh to the true extrema, and the spin–orbit shift"], "electron_barrier_eV": 0.64, "hole_barrier_eV": 1.59, "hse06_band_gap_eV": 2.22, "interface_energy_J_per_m2": 1.54, "interface_energy_with_no_reservoir_J_per_m2": 1.89, "values_are": "means over the cells", "cells_without_a_result": 0, "barrier_standard_error_eV": 0.27, "barrier_standard_error_is": "from the 0.27 eV by which such a contact's cells usually scatter", "chemical_potentials_against_the_elements_eV": {"Si": -0.36, "C": -0.36, "Sc": -0.43, "Zn": -0.43}, "cells": [{"contact_face": "(100)", "contact_strains_percent": [3.4, -2.6], "area_angstrom2": 67.0, "formula": "C60Sc30Si61Zn24", "electron_barrier_eV": 0.64, "hole_barrier_eV": 1.59, "interface_energy_J_per_m2": 1.54, "rough_electron_barriers_at_the_semiconductors_upper_and_lower_faces_from_the_field_in_its_middle_eV": [0.49, 0.78], "k_mesh": [4, 4, 1], "largest_force_eV_per_angstrom": 0.066, "relaxation_settled": true, "thickest_mixed_layer_angstrom": 0.0, "contact_atoms": 54, "contact_atoms_over_3.6_angstrom_from_the_semiconductors": 41, "structure_from_the_learned_potential": {"lattice_angstrom": [[-6.157, 4.354, 0.0], [-3.079, -8.707, 0.0], [2.964, 0.971, 34.517]], "species": ["Zn", "Zn", "Zn", "Zn", "Zn", "Zn", "Sc", "Sc", "Sc", "Sc", "Sc", "Sc", "C", "C", "C", "Si", "Si", "C", "Si", "Si", "C", "Si", "Si", "Si", "C", "Si", "C", "Si", "C", "C", "Si", "C", "Si", "C", "Si", "C", "Si", "C", "Si", "C", "Si", "C", "Si", "C", "Si", "C", "Si", "C", "Si", "C", "Si", "C", "Si", "C", "Si", "C", "Si", "C", "Si", "C", "Si", "C", "Si", "C", "Si", "C", "Si", "C", "Si", "C", "Si", "C", "Si", "C", "Si", "C", "Si", "C", "Si", "C", "Si", "C", "Si", "C", "Si", "C", "Si", "C", "Si", "C", "Si", "C", "Si", "C", "Si", "C", "Si", "C", "Si", "C", "Si", "C", "Si", "C", "Si", "C", "Si", "C", "Si", "C", "Si", "C", "Si", "C", "C", "Si", "C", "C", "C", "Si", "Si", "Si", "Si", "Si", "Si", "C", "C", "Si", "C", "Si", "C", "C", "Si", "Sc", "Sc", "Sc", "Sc", "Sc", "Sc", "Zn", "Zn", "Zn", "Zn", "Zn", "Zn", "Sc", "Sc", "Sc", "Sc", "Sc", "Sc", "Zn", "Zn", "Zn", "Zn", "Zn", "Zn", "Sc", "Sc", "Sc", "Sc", "Sc", "Sc", "Zn", "Zn", "Zn", "Zn", "Zn", "Zn", "Sc", "Sc", "Sc", "Sc", "Sc", "Sc"], "cartesian_positions_angstrom": [[-2.743, 0.085, -12.359], [-2.863, -7.105, -12.409], [-5.828, -1.375, -12.306], [-4.386, -4.238, -12.206], [-1.011, -2.683, -12.08], [-4.782, 3.244, -12.166], [-3.244, -1.99, -10.664], [-5.914, -6.447, -10.636], [-2.369, -5.124, -10.4], [-6.26, -3.37, -10.296], [-0.475, -0.029, -10.26], [-5.419, 0.295, -10.158], [-6.106, -5.351, -8.597], [-3.093, -1.098, -8.58], [-6.232, -1.098, -8.521], [-1.523, -2.183, -8.465], [-4.595, 2.3, -8.49], [-6.18, 3.268, -8.432], [-4.66, -2.159, -8.434], [-4.537, -6.46, -8.428], [-3.041, -5.401, -8.371], [-7.748, -2.173, -8.312], [-3.076, -0.007, -7.014], [-6.138, -4.371, -6.976], [-4.614, 1.082, -6.983], [-6.171, -0.001, -6.963], [-1.538, 1.08, -6.931], [-0.014, -0.026, -6.917], [-1.543, -3.257, -6.914], [-4.623, -3.261, -6.902], [-3.077, -4.33, -6.906], [-7.698, -3.322, -6.869], [-4.619, -2.163, -5.382], [-6.154, -5.45, -5.411], [-4.616, 2.167, -5.406], [-6.159, -1.078, -5.4], [-1.541, -2.166, -5.38], [-3.08, -5.44, -5.376], [-4.619, -6.533, -5.387], [-3.08, -1.074, -5.418], [-7.696, -2.173, -5.368], [-6.157, 3.256, -5.375], [-3.079, 0.0, -3.848], [-4.618, -3.265, -3.848], [-6.157, -4.354, -3.848], [-4.618, 1.088, -3.848], [0.0, 0.0, -3.848], [-1.539, -3.265, -3.848], [-3.079, -4.354, -3.848], [-1.539, 1.088, -3.848], [-6.157, 0.0, -3.848], [-7.696, -3.265, -3.848], [-4.618, -6.531, -2.309], [-3.079, -1.088, -2.309], [-4.618, -2.177, -2.309], [-6.157, -5.442, -2.309], [-7.696, -2.177, -2.309], [-6.157, 3.265, -2.309], [-1.539, -2.177, -2.309], [-3.079, -5.442, -2.309], [-4.618, 2.177, -2.309], [-6.157, -1.088, -2.309], [-3.079, -4.354, -0.77], [-1.539, 1.088, -0.77], [-3.079, 0.0, -0.77], [-4.618, -3.265, -0.77], [-6.157, 0.0, -0.77], [-7.696, -3.265, -0.77], [0.0, 0.0, -0.77], [-1.539, -3.265, -0.77], [-6.157, -4.354, -0.77], [-4.618, 1.088, -0.77], [-1.539, -2.177, 0.77], [-3.079, -5.442, 0.77], [-4.618, -6.531, 0.77], [-3.079, -1.088, 0.77], [-4.618, 2.177, 0.77], [-6.157, -1.088, 0.77], [-7.696, -2.177, 0.77], [-6.157, 3.265, 0.77], [-4.618, -2.177, 0.77], [-6.157, -5.442, 0.77], [0.0, 0.0, 2.309], [-1.539, -3.265, 2.309], [-3.079, -4.354, 2.309], [-1.539, 1.088, 2.309], [-6.157, -4.354, 2.309], [-4.618, 1.088, 2.309], [-6.157, 0.0, 2.309], [-7.696, -3.265, 2.309], [-3.079, 0.0, 2.309], [-4.618, -3.265, 2.309], [-7.696, -2.177, 3.848], [-6.157, 3.265, 3.848], [-1.539, -2.177, 3.848], [-3.079, -5.442, 3.848], [-4.618, -2.177, 3.848], [-6.157, -5.442, 3.848], [-4.618, 2.177, 3.848], [-6.157, -1.088, 3.848], [-4.618, -6.531, 3.848], [-3.079, -1.088, 3.848], [-6.167, 0.009, 5.385], [-7.688, -3.261, 5.409], [0.006, -0.0, 5.384], [-1.547, -3.254, 5.418], [-3.075, -0.009, 5.386], [-4.622, -3.256, 5.388], [-6.15, -4.351, 5.372], [-4.617, 1.075, 5.38], [-3.086, -4.349, 5.382], [-1.539, 1.075, 5.394], [-4.616, 2.161, 6.896], [-6.148, -5.488, 6.896], [-3.088, -5.486, 6.899], [-4.636, -2.154, 6.937], [-6.141, 3.251, 6.928], [-3.097, -1.086, 6.932], [-6.158, -1.044, 6.936], [-7.672, -2.153, 6.965], [-4.613, -6.594, 6.966], [-1.561, -2.18, 7.0], [-6.146, -4.306, 8.327], [-3.141, -4.348, 8.368], [-9.124, -4.27, 8.404], [-4.638, -3.266, 8.409], [-4.608, 1.12, 8.488], [-6.213, 0.069, 8.485], [-7.638, -3.174, 8.527], [-3.075, -0.044, 8.505], [-1.52, 1.005, 8.535], [-1.63, -3.219, 8.6], [-4.63, 2.538, 9.768], [-4.845, -6.446, 10.377], [-3.871, -2.814, 10.408], [-1.151, -1.372, 10.386], [-7.814, -0.765, 10.513], [-7.175, -3.785, 10.699], [-4.782, 0.104, 10.8], [-4.538, 2.516, 12.266], [-3.174, -7.664, 12.288], [-5.941, -1.885, 12.397], [-4.617, -4.602, 12.434], [-2.669, -0.281, 12.431], [-1.262, -3.205, 12.46], [-6.832, -3.996, 14.03], [-5.338, -6.842, 14.001], [-0.501, -1.041, 14.058], [-5.235, 0.371, 14.044], [-3.608, -2.454, 13.885], [-2.223, -5.496, 13.82], [-5.996, -1.813, 15.597], [-4.434, -4.653, 15.607], [-2.979, -7.538, 15.668], [-4.452, 2.538, 15.781], [-2.894, -0.348, 15.662], [-1.428, -3.268, 15.596], [-6.779, -3.93, 17.317], [-5.235, -6.865, 17.338], [-0.614, -1.074, 17.327], [-5.266, 0.35, 17.34], [-3.699, -2.496, 17.332], [-2.145, -5.414, 17.289], [-5.988, -1.75, 19.08], [-4.488, -4.684, 18.969], [-2.977, -7.562, 18.967], [-4.421, 2.514, 18.918], [-2.951, -0.315, 19.059], [-1.4, -3.26, 18.989], [-6.904, -4.022, 20.563], [-5.13, -6.817, 20.771], [-0.63, -1.121, 20.598], [-5.155, 0.509, 20.762], [-3.749, -2.577, 20.727], [-2.166, -5.372, 20.641]]}, "structure_relaxed_in_r2scan": {"lattice_angstrom": [[-6.157, 4.354, 0.0], [-3.079, -8.707, 0.0], [2.945, 0.961, 34.43]], "species": ["Zn", "Zn", "Zn", "Zn", "Zn", "Zn", "Sc", "Sc", "Sc", "Sc", "Sc", "Sc", "C", "C", "C", "Si", "Si", "C", "Si", "Si", "C", "Si", "Si", "Si", "C", "Si", "C", "Si", "C", "C", "Si", "C", "Si", "C", "Si", "C", "Si", "C", "Si", "C", "Si", "C", "Si", "C", "Si", "C", "Si", "C", "Si", "C", "Si", "C", "Si", "C", "Si", "C", "Si", "C", "Si", "C", "Si", "C", "Si", "C", "Si", "C", "Si", "C", "Si", "C", "Si", "C", "Si", "C", "Si", "C", "Si", "C", "Si", "C", "Si", "C", "Si", "C", "Si", "C", "Si", "C", "Si", "C", "Si", "C", "Si", "C", "Si", "C", "Si", "C", "Si", "C", "Si", "C", "Si", "C", "Si", "C", "Si", "C", "Si", "C", "Si", "C", "Si", "C", "C", "Si", "C", "C", "C", "Si", "Si", "Si", "Si", "Si", "Si", "C", "C", "Si", "C", "Si", "C", "C", "Si", "Sc", "Sc", "Sc", "Sc", "Sc", "Sc", "Zn", "Zn", "Zn", "Zn", "Zn", "Zn", "Sc", "Sc", "Sc", "Sc", "Sc", "Sc", "Zn", "Zn", "Zn", "Zn", "Zn", "Zn", "Sc", "Sc", "Sc", "Sc", "Sc", "Sc", "Zn", "Zn", "Zn", "Zn", "Zn", "Zn", "Sc", "Sc", "Sc", "Sc", "Sc", "Sc"], "cartesian_positions_angstrom": [[-2.719, 0.079, -12.314], [-2.807, -7.162, -12.455], [-5.831, -1.408, -12.275], [-4.402, -4.219, -12.238], [-0.972, -2.699, -12.023], [-4.741, 3.272, -12.202], [-3.258, -2.005, -10.655], [-5.928, -6.447, -10.606], [-2.423, -5.137, -10.411], [-6.261, -3.375, -10.252], [-0.43, 0.004, -10.248], [-5.356, 0.227, -10.092], [-6.111, -5.349, -8.595], [-3.107, -1.096, -8.578], [-6.216, -1.132, -8.502], [-1.516, -2.165, -8.468], [-4.604, 2.297, -8.506], [-6.176, 3.291, -8.425], [-4.641, -2.182, -8.417], [-4.529, -6.456, -8.434], [-3.039, -5.389, -8.372], [-7.764, -2.178, -8.322], [-3.079, -0.005, -7.005], [-6.141, -4.374, -6.968], [-4.617, 1.084, -6.98], [-6.174, -0.003, -6.959], [-1.544, 1.09, -6.93], [-0.017, -0.011, -6.912], [-1.536, -3.253, -6.922], [-4.623, -3.268, -6.89], [-3.071, -4.324, -6.903], [-7.697, -3.314, -6.869], [-4.619, -2.165, -5.381], [-6.157, -5.451, -5.406], [-4.618, 2.166, -5.406], [-6.159, -1.08, -5.397], [-1.537, -2.164, -5.384], [-3.079, -5.439, -5.374], [-4.621, -6.532, -5.388], [-3.079, -1.076, -5.415], [-7.697, -2.174, -5.369], [-6.157, 3.261, -5.374], [-3.079, 0.0, -3.848], [-4.618, -3.265, -3.848], [-6.157, -4.354, -3.848], [-4.618, 1.088, -3.848], [0.0, 0.0, -3.848], [-1.539, -3.265, -3.848], [-3.079, -4.354, -3.848], [-1.539, 1.088, -3.848], [-6.157, 0.0, -3.848], [-7.696, -3.265, -3.848], [-4.618, -6.531, -2.309], [-3.079, -1.088, -2.309], [-4.618, -2.177, -2.309], [-6.157, -5.442, -2.309], [-7.696, -2.177, -2.309], [-6.157, 3.265, -2.309], [-1.539, -2.177, -2.309], [-3.079, -5.442, -2.309], [-4.618, 2.177, -2.309], [-6.157, -1.088, -2.309], [-3.079, -4.354, -0.77], [-1.539, 1.088, -0.77], [-3.079, 0.0, -0.77], [-4.618, -3.265, -0.77], [-6.157, 0.0, -0.77], [-7.696, -3.265, -0.77], [0.0, 0.0, -0.77], [-1.539, -3.265, -0.77], [-6.157, -4.354, -0.77], [-4.618, 1.088, -0.77], [-1.539, -2.177, 0.77], [-3.079, -5.442, 0.77], [-4.618, -6.531, 0.77], [-3.079, -1.088, 0.77], [-4.618, 2.177, 0.77], [-6.157, -1.088, 0.77], [-7.696, -2.177, 0.77], [-6.157, 3.265, 0.77], [-4.618, -2.177, 0.77], [-6.157, -5.442, 0.77], [0.0, 0.0, 2.309], [-1.539, -3.265, 2.309], [-3.079, -4.354, 2.309], [-1.539, 1.088, 2.309], [-6.157, -4.354, 2.309], [-4.618, 1.088, 2.309], [-6.157, 0.0, 2.309], [-7.696, -3.265, 2.309], [-3.079, 0.0, 2.309], [-4.618, -3.265, 2.309], [-7.696, -2.177, 3.848], [-6.157, 3.265, 3.848], [-1.539, -2.177, 3.848], [-3.079, -5.442, 3.848], [-4.618, -2.177, 3.848], [-6.157, -5.442, 3.848], [-4.618, 2.177, 3.848], [-6.157, -1.088, 3.848], [-4.618, -6.531, 3.848], [-3.079, -1.088, 3.848], [-6.163, 0.018, 5.378], [-7.681, -3.266, 5.416], [0.011, -0.0, 5.39], [-1.544, -3.251, 5.411], [-3.07, 0.005, 5.382], [-4.617, -3.257, 5.374], [-6.141, -4.357, 5.393], [-4.611, 1.092, 5.391], [-3.083, -4.352, 5.38], [-1.532, 1.082, 5.396], [-4.598, 2.179, 6.924], [-6.133, -5.463, 6.954], [-3.08, -5.486, 6.898], [-4.619, -2.133, 6.897], [-6.13, 3.264, 6.944], [-3.081, -1.073, 6.91], [-6.154, -1.046, 6.908], [-7.664, -2.157, 6.97], [-4.607, -6.587, 6.972], [-1.554, -2.173, 6.988], [-6.084, -4.255, 8.433], [-3.154, -4.316, 8.341], [-9.111, -4.246, 8.424], [-4.598, -3.202, 8.352], [-4.608, 1.114, 8.51], [-6.204, 0.055, 8.441], [-7.632, -3.134, 8.573], [-3.084, -0.052, 8.492], [-1.515, 0.991, 8.552], [-1.604, -3.239, 8.569], [-4.833, 2.5, 9.814], [-5.004, -6.399, 10.344], [-4.066, -2.932, 10.428], [-1.286, -1.367, 10.336], [-7.844, -0.919, 10.356], [-7.242, -3.858, 10.755], [-4.874, 0.047, 10.744], [-4.504, 2.41, 12.242], [-3.289, -7.613, 12.251], [-6.016, -1.884, 12.408], [-4.56, -4.725, 12.498], [-2.768, -0.262, 12.428], [-1.297, -3.304, 12.402], [-6.85, -4.054, 13.999], [-5.375, -6.879, 14.043], [-0.532, -1.071, 13.983], [-5.251, 0.336, 14.063], [-3.612, -2.477, 13.858], [-2.226, -5.553, 13.828], [-6.013, -1.866, 15.536], [-4.433, -4.666, 15.564], [-3.002, -7.603, 15.662], [-4.501, 2.524, 15.782], [-2.878, -0.396, 15.615], [-1.454, -3.298, 15.53], [-6.786, -3.936, 17.275], [-5.245, -6.884, 17.291], [-0.646, -1.12, 17.295], [-5.271, 0.285, 17.284], [-3.707, -2.53, 17.292], [-2.167, -5.432, 17.246], [-6.029, -1.762, 19.055], [-4.51, -4.723, 18.928], [-3.0, -7.59, 18.912], [-4.436, 2.476, 18.841], [-2.956, -0.308, 19.019], [-1.362, -3.322, 18.988], [-6.928, -4.079, 20.493], [-5.147, -6.843, 20.703], [-0.624, -1.144, 20.542], [-5.15, 0.5, 20.716], [-3.747, -2.588, 20.593], [-2.194, -5.408, 20.596]]}}], "notes_on_the_results": {"notes": ["the search could add or remove atoms at the chemical potentials given, as if from a reservoir, and the interface energy includes what that gained; had the two crystals been their only source, with pure elements left over, the same cells would give 1.89 J/m², or less if those elements reacted in turn"]}, "run_times": ["structure search with the learned potential PET-MAD, 2 runs (132 to 175 atoms): 696 to 765 s each on 16 vCPUs (AMD EPYC).", "r²SCAN relaxation in our DFT code (175 atoms): 122 s on 16 vCPUs (AMD EPYC).", "r²SCAN single point in our DFT code (175 atoms): 568 s on 16 vCPUs (AMD EPYC)."]}